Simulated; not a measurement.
{"formula": "ScRuCuZn", "space_group": "Pmmm", "property": "Bader charges", "method": {"name": "r²SCAN, with Bader's analysis of the density", "program": "our DFT code", "known_error": "In our tests on over 100 crystals, our DFT code's and VASP's mean charges of an element differed by 0.01 e in the median, and by about 0.3 e at most, in perchlorates, where our DFT code's match a calculation with all the electrons."}, "notes": ["A Bader charge is not an oxidation state: in a salt it's usually smaller, and in an alloy it also counts how the atoms share the space.", "Our own script averages the atoms' charges, and gives any maximum of the density on a bond between two like atoms of a non-metal or metalloid to those atoms.", "Electrons between the atoms, as in an electride, count as an atom's unless the density has a maximum there."], "values": {"mean_charges_e": {"Sc": 1.5, "Ru": -0.95, "Cu": -0.49, "Zn": -0.06}, "mean_basin_volumes_Å3": {"Sc": 9.7, "Ru": 19.5, "Cu": 14.9, "Zn": 13.7}}, "structure": {"cell": {"a": 3.458, "b": 3.984, "c": 4.195}, "sites": [["Sc", "1a", 0, 0, 0], ["Ru", "1f", 0.5, 0.5, 0], ["Cu", "1d", 0.5, 0, 0.5], ["Zn", "1g", 0, 0.5, 0.5]], "relaxed_in": "r²SCAN", "starting_structure": "a calculated one from the Alexandria database"}, "ground_state": {"method": "r²SCAN", "program": "our DFT code", "energy_above_hull_meV_per_atom": 36, "magnetic_order": "none"}, "run_times": {"this_property": ["Our DFT code, r²SCAN single point with Bader charges (4 atoms, 3,696 k-points): 38 s on 4 vCPUs (AMD EPYC)."]}}